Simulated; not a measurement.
{"formula": "NaBaP3O9", "space_group": "P2_12_12_1", "property": "an insulator's band gap by Slater's half-occupation idea, a semilocal stand-in for GW", "method": {"name": "the DFT-1/2 method, starting from the crystal as relaxed in r²SCAN", "program": "VASP 6.6.1; Quantum ESPRESSO 7.5 for the free atoms' tabulated potentials", "run_in": "PBEsol-1/2", "in_general": "Ferreira, Marques and Teles's method (2008) adds to PBEsol the change in an atom's potential on losing half an electron, cut off to give the widest gap. It is self-consistent, without spin–orbit coupling. Against Tran and Blaha's measured gaps (2017), ours average 0.3 eV too wide for 32 semiconductors (at worst 1.0), and too narrow for five wide-gap oxides (0.5), seven wide-gap halides (1.0), and copper(I) oxide and halides (0.9). Quantum ESPRESSO's atomic code gives that change in the potential, and VASP the levels. Our own scripts trim the change, add it to the PAW data, choose the shells and radii, and find the band edges.", "caveats": ["Its base functional and its rule for d shells were kept here partly because the alternatives overshot measured gaps further, and this crystal may have been among those compared."]}, "values": {"band_gap_in_PBEsol-1/2_in_eV": 7.93, "excess_of_the_least_direct_gap_over_the_band_gap_in_PBEsol-1/2_in_eV": 0.02}, "structure": {"cell": {"a": 5.773, "b": 11.09, "c": 12.32}, "sites": [["Na", "4a", 0.102, 0.0245, 0.3647], ["Ba", "4a", 0.0965, 0.3925, 0.4176], ["P", "4a", 0.09, 0.2996, 0.6854], ["P", "4a", 0.1022, 0.6512, 0.6438], ["P", "4a", 0.115, 0.9121, 0.6292], ["O", "4a", 0.0106, 0.0611, 0.9275], ["O", "4a", 0.0218, 0.999, 0.5481], ["O", "4a", 0.0846, 0.1805, 0.7593], ["O", "4a", 0.0816, 0.4028, 0.7766], ["O", "4a", 0.1062, 0.7785, 0.58], ["O", "4a", 0.1224, 0.8038, 0.8846], ["O", "4a", 0.1576, 0.062, 0.1807], ["O", "4a", 0.169, 0.3741, 0.1943], ["O", "4a", 0.1845, 0.6931, 0.1271]], "relaxed_in": "r²SCAN", "starting_structure": "a measured one from the Crystallography Open Database"}, "notes_on_the_results": {"notes": ["Band gap in PBEsol-1/2, by VASP, on the structure that r²SCAN gave: 7.93 eV, indirect, from the zone-boundary point k = (0.5, 0, 0) to Γ. The least direct gap is 7.94 eV, at Γ. Here k is in the reciprocal axes of the conventional cell.", "In plain PBEsol, the valence top's projection on the atoms' orbitals is 98% O p. Half an electron was taken from O 2p.", "The radius was scanned on a coarser k-mesh, where plain PBEsol gives a gap of 5.55 eV. With O 2p's potential cut off at 1.24, 1.45 and 1.70 Å, the gap is 7.79, 7.89 and 7.40 eV, so 1.38 Å was taken, at the peak of a curve through those.", "With the correction, the projection is 97% O p at the valence top, and 35% P s, 34% O s and 17% O p at the conduction bottom. Only 56% of the bottom projects on the atoms' orbitals, so much of it lies outside their spheres, which those shares don't show.", "Band gap in r²SCAN itself, by our DFT code in the ground state: 6.32 eV, direct, at Γ."]}, "run_times": {"this_calculation": ["VASP, PBEsol-1/2 ground state and band-edge search, with the coarser runs that choose the correction (56 atoms, 12 k-points): 60 min on 16 vCPUs (AMD EPYC)."]}}